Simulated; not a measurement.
{"formula": "WO3", "space_group": "R-3c", "property": "surface energy and band edges", "of": {"face": "(1 1 -2 6)", "terminations": ["half a plane of O, with half a plane of W at 0.11 Å, half a plane of O at 0.22 Å and O at 0.73 Å beneath it as cut", "half a plane of O, with half a plane of W at 0.11 Å, half a plane of O at 0.22 Å and O at 0.73 Å beneath it as cut"]}, "method": {"name": "r²SCAN on a slab, with HSE06 for the band edges that are marked so", "program": "dft", "known_error": "In our tests on ten faces, ionisation energies were on average 0.4 eV off in HSE06 and 0.8 in r²SCAN, and up to 1.1 and 1.7 too low (MgO), and seven faces' affinities 0.3 and 0.4 eV off on average, and up to 0.9 and 1.2; the surface energy is untested."}, "notes": ["The cut isn't flat, but goes round some atoms.", "The cut breaks 12.9 W–O (1.90 Å) bonds per nm², for the two new faces together.", "The slab's two sides end in the same planes, but their atoms may lie differently, so its energy and stress are their means, and any pair of numbers has one for each.", "The slab is bare and stoichiometric. A learned potential (PET-OMat) chose its cut and starting positions, from which r²SCAN relaxed it, with its middle held. A reconstruction may have been missed.", "The remaining notes are on the crystal's structure and ground state.", "The gap in r²SCAN is typically 20 to 30% too narrow, by our tests.", "With spin–orbit coupling a gap in r²SCAN is usually too narrow, so it needn't be nearer the real one than the gap without."], "caution": "Some of these results are doubtful; see the notes after them.", "structure": {"cell": {"a": 5.245, "c": 13.153}, "sites": [["W", "6b", 0, 0, 0], ["O", "18e", 0.4353, 0, 0.25]], "relaxed_in": "r²SCAN", "starting_structure": "a calculated one from the Open Quantum Materials Database", "slab": {"atoms": 80, "thickness_A": 16.8, "surface_cell": {"a": 7.48, "b": 9.09, "gamma": 113.9}}}, "values": {"mean_surface_energy_J_per_m2": 0.39, "ionisation_energy_eV": [8.42, 8.42], "electron_affinity_eV": [7.07, 7.07], "ionisation_energy_hse06_eV": [9.18, 9.18], "electron_affinity_hse06_eV": [7.03, 7.03], "mean_tensile_surface_stress_averaged_over_directions_N_per_m": -0.4, "outer_atoms_move_out_from_slab_middle_A": [{"O": 0.58}, {"O": 0.58}]}, "measured": ["Measured on WO3 (P21/c): electron affinity 6.4 eV."], "ground_state": {"method": "r²SCAN", "program": "dft", "energy_above_hull_meV_per_atom": 40, "magnetic_order": "none"}, "notes_on_the_results": {"notes": ["Relaxing forms new W–O bonds of 1.89 Å in place of severed ones.", "It moves W atoms by up to 2.2 Å, so the values are of a face that has rearranged, and may no longer end as it was cut.", "The surface energy isn't converged with thickness: a thinner slab gives 0.55 J/m².", "The values leave out spin–orbit coupling, which takes the crystal's gap from 1.35 to 1.23 eV, and can move both band edges.", "The remaining notes are on the crystal's structure and ground state.", "The crystal lies 40 meV per atom above another structure of this formula, a measured one (COD 2106293) in space group P-1."]}, "run_times": {"this_property": ["The learned potential PET-OMat, first guess at the structure, which DFT may not use (8 atoms): 9 s on 4 vCPUs (Intel Xeon).", "The learned potential PET-OMat, screening and relaxations of candidate slabs, 4 runs (at most 128 atoms): from 1.9 min (1 face) to 20 min (12 faces) on 16 vCPUs, summing to 28 min.", "r²SCAN single point, 9 runs (cell with vacuum): from 7 s (56 atoms, 4 k-points) to 3.5 min (80 atoms, 48 k-points) on 16 vCPUs, summing to 6.8 min.", "r²SCAN single point, 7 runs: from 6 s (8 atoms, 135 k-points) to 63 s (8 atoms, 1,872 k-points) on 4 vCPUs (AMD EPYC), summing to 2.7 min.", "r²SCAN relaxation in a fixed cell, 7 runs (cell with vacuum): from 16 s (32 atoms, 12 k-points, 9 steps) to 80 s (48 atoms, 8 k-points, 12 steps) on 16 vCPUs, summing to 5.0 min.", "r²SCAN single point with band energies, 3 runs (cell with vacuum): from 45 s (80 atoms, 12 k-points, bands at 18 k-points) to 51 s (48 atoms, 12 k-points, bands at 29 k-points) on 16 vCPUs (AMD EPYC), summing to 2.4 min.", "r²SCAN single point with band energies, 2 runs (8 atoms, bands at 1 k-point): 5 s (5×5×5 k-mesh) and 5 s (4×4×4 k-mesh) on 4 vCPUs (AMD EPYC).", "HSE06 single point with band energies (8 atoms, 5×5×5 k-mesh, bands at 1 k-point): 8 s on 16 vCPUs (AMD EPYC).", "HSE06 single point, 3 runs (cell with vacuum): from 43 s (32 atoms, 6 k-points) to 2.2 min (48 atoms, 6 k-points) on 16 vCPUs (Intel Xeon), summing to 4.2 min.", "Together these used 13 vCPU-hours.", "These runs were for 4 cuts of its faces together."]}}